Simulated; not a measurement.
{"formula": "C13H14O3", "space_group": "P-1", "property": "band gap under pressure", "method": {"name": "r²SCAN+rVV10, from cells of slightly less and more volume with the shape and atoms relaxed, at 0 K", "program": "dft", "known_error": "In our tests of r²SCAN on nine mostly stiff crystals without moments, the gap's dE/d ln V was on average 1.0 eV from the measured one and its dE/dP 7 meV per GPa, though a soft crystal's error per GPa can be many times that."}, "notes": ["Its molecules, chains or layers are only weakly bound to one another, so the modulus, and any slope per GPa, is rough.", "The remaining notes are on the crystal's structure and ground state.", "In a crystal of molecules, the gap in r²SCAN+rVV10 was typically 35 to 45% narrower than by G₀W₀ in our tests."], "caution": "Some of these results are doubtful; see the notes after them.", "structure": {"cell": {"a": 7.985, "b": 8.261, "c": 8.146, "alpha": 90.83, "beta": 85.33, "gamma": 78.9}, "sites": [["C", "2i", -0.0243, 0.2588, 0.3839], ["C", "2i", 0.0423, 0.6623, 0.1535], ["C", "2i", 0.1569, 0.1758, 0.3999], ["C", "2i", 0.178, 0.7091, 0.0362], ["C", "2i", 0.1999, 0.8724, 0.0256], ["C", "2i", 0.2085, 0.0796, 0.5237], ["C", "2i", 0.2867, 0.5904, 0.9343], ["C", "2i", 0.2794, 0.2042, 0.2622], ["C", "2i", 0.3268, 0.9146, 0.9171], ["C", "2i", 0.416, 0.6281, 0.8231], ["C", "2i", 0.4338, 0.7936, 0.8178], ["C", "2i", 0.4743, 0.3284, 0.7125], ["C", "2i", 0.4753, 0.5051, 0.2857], ["H", "2i", 0.0358, 0.6071, 0.615], ["H", "2i", 0.0304, 0.535, 0.1309], ["H", "2i", 0.0669, 0.7753, 0.7335], ["H", "2i", 0.0815, 0.2572, 0.858], ["H", "2i", 0.1104, 0.772, 0.5161], ["H", "2i", 0.0747, 0.6719, 0.2805], ["H", "2i", 0.117, 0.056, 0.6216], ["H", "2i", 0.1173, 0.9685, 0.103], ["H", "2i", 0.2705, 0.4638, 0.9437], ["H", "2i", 0.3415, 0.0224, 0.5307], ["H", "2i", 0.3461, 0.3386, 0.6709], ["H", "2i", 0.3448, 0.0411, 0.9101], ["H", "2i", 0.473, 0.2776, 0.8357], ["H", "2i", 0.4344, 0.7543, 0.3719], ["O", "2i", 0.2373, 0.2586, 0.1316], ["O", "2i", 0.3505, 0.4815, 0.3723], ["O", "2i", 0.4468, 0.1555, 0.2928]], "relaxed_in": "r²SCAN+rVV10", "starting_structure": "a measured one from the Crystallography Open Database"}, "values": {"gap_slope_with_pressure_meV_per_GPa": -77.7, "gap_slope_with_log_volume_eV": 0.92, "least_direct_gap_slope_with_log_volume_eV": 0.79, "hydrostatic_bulk_modulus_GPa": 11.8}, "ground_state": {"method": "r²SCAN+rVV10", "program": "dft", "energy_above_hull_meV_per_atom": 187, "band_gap_eV": 3.1, "magnetic_order": "none"}, "notes_on_the_results": {"notes": ["With 2% less and more volume (steps of 0.02 in ln V), and the shape and atoms relaxed, the pressure changes by +0.26 and −0.22 GPa, which is a bulk modulus of 11.8 GPa. Each 1% of volume changes a by 0.37%, b by 0.33% and c by 0.31%, and the angles too.", "The r²SCAN+rVV10 gap changes by −19 meV when squeezed and by +18 meV when stretched, so dE/d ln V is 0.92 eV and dE/dP is −77.7 meV per GPa.", "The least direct gap changes by −16 meV when squeezed and by +15 meV when stretched, so its dE/d ln V is 0.79 eV and its dE/dP is −66.6 meV per GPa.", "A slope of under 1 eV in the volume is within the method's error, so even its sign is unsure.", "The remaining notes are on the crystal's structure and ground state.", "Its volume ends 11% smaller than in the measured structure from which it began. The calculation leaves out thermal and zero-point expansion."]}, "run_times": {"this_property": ["r²SCAN+rVV10 relaxation in a fixed cell, 11 runs (60 atoms, 90 k-points): from 39 s (1 step) to 3.4 min (10 steps) on 16 vCPUs (Intel Xeon), summing to 22 min.", "r²SCAN+rVV10 single point with band energies, 3 runs (60 atoms, 3×3×3 k-mesh): from 26 s to 31 s (both of those: bands at 50 k-points) on 16 vCPUs (Intel Xeon), summing to 83 s.", "Together these used 6.3 vCPU-hours."]}}